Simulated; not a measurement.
{"formula": "Y3Ni2Ag", "space_group": "P4/mmm", "property": "plasma frequency and Fermi velocity", "method": {"name": "r²SCAN", "program": "The DFT code and BoltzTraP2 26.3.1", "known_error": "In our tests on 28 metals, its plasma frequencies missed the measured ones by 13% in the median and were mostly too high, most of all in the magnets Fe and FeSn, at 1.7 and 2.6 times the measured."}, "notes": ["BoltzTraP2 interpolated the bands from 1045 irreducible k-points. The sums over the Fermi surface are at 300 K, without spin–orbit coupling. The plasma frequency is Drude's, unscreened. All electrons are taken to have one mean free path λ, which isn't calculated. Correlations that make electrons heavier are left out."], "structure": {"cell": {"a": 3.422, "c": 10.579}, "sites": [["Y", "1a", 0, 0, 0], ["Y", "2g", 0, 0, 0.3124], ["Ni", "2h", 0.5, 0.5, 0.1593], ["Ag", "1d", 0.5, 0.5, 0.5]], "relaxed_in": "r²SCAN", "starting_structure": "a calculated one from the Alexandria database"}, "values": {"plasma_frequency_eV": 5.0, "rms_fermi_velocity_1e5_m_per_s": 5.34, "resistivity_times_mean_free_path_1e-16_ohm_m2": 11.0, "lowest_plasma_frequency_eV": 4.3, "highest_plasma_frequency_eV": 5.31, "resistivity_times_mean_free_path_along_best_axis_1e-16_ohm_m2": 9.96, "resistivity_times_mean_free_path_along_worst_axis_1e-16_ohm_m2": 13.8}, "ground_state": {"method": "r²SCAN", "program": "dft", "energy_above_hull_meV_per_atom": 43, "magnetic_order": "none"}, "notes_on_the_results": {"notes": ["The plasma frequency is 5.31 eV in the ab plane and 4.30 along c, with a root mean square of 5.00. On their own k-mesh, these sums have 0.69 states per eV and atom at the Fermi level.", "The resistivity times λ is 9.96 × 10⁻¹⁶ Ω m² in the ab plane and 13.8 along c, with a harmonic mean of 11.0."]}, "run_times": {"this_property": ["r²SCAN single point with band energies, 2 runs (6 atoms, 384 k-points): 13 s (bands at 72 k-points) and 15 s (bands at 168 k-points) on 4 vCPUs (AMD EPYC).", "r²SCAN single point with band energies, 5 runs (6 atoms, 384 k-points): from 7 s (bands at 320 k-points) to 12 s (bands at 1,045 k-points) on 16 vCPUs (AMD EPYC), summing to 44 s.", "BoltzTraP2, band interpolation and Boltzmann transport, 4 runs (6 atoms, 6 bands): from 5 s (72 irreducible k-points) to 12 s (1,045 irreducible k-points) on 4 vCPUs (Intel Xeon), summing to 30 s.", "Together these used 16 vCPU-minutes."]}}